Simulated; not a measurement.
{"formula": "MoZnSn4", "space_group": "I4/mcm", "property": "Bader charges", "method": {"name": "r²SCAN, with Bader's analysis of the density", "program": "our DFT code", "known_error": "In our tests on over 100 crystals, our DFT code's and VASP's mean charges of an element differed by 0.01 e in the median, and by about 0.3 e at most, in perchlorates, where our DFT code's match a calculation with all the electrons."}, "notes": ["A Bader charge is not an oxidation state: in a salt it's usually smaller, and in an alloy it also counts how the atoms share the space.", "Our own script averages the atoms' charges, and gives any maximum of the density on a bond between two like atoms of a non-metal or metalloid to those atoms.", "Electrons between the atoms, as in an electride, count as an atom's unless the density has a maximum there.", "The values leave out spin–orbit coupling.", "The remaining notes are on the crystal's structure and ground state.", "r²SCAN puts grey tin, the reference for Sn, about 0.1 eV per atom too far below white tin, the metal (against the real difference in Mehl et al., arXiv:2010.07168). So a metal's formation energy can be about 0.1 eV too high for each Sn atom, as our fit to measured intermetallics also finds, with a wide scatter. That changes its energy above the hull only where elemental Sn is a competing phase."], "caution": "The crystal's structure or ground state is in some doubt; see the notes after the results.", "values": {"mean_charges_e": {"Mo": 0.04, "Zn": 0.08, "Sn": -0.03}, "mean_basin_volumes_Å3": {"Mo": 18.2, "Zn": 16.3, "Sn": 24.6}}, "structure": {"cell": {"a": 7.035, "c": 10.738}, "sites": [["Mo", "4a", 0, 0, 0.25], ["Zn", "4c", 0, 0, 0], ["Sn", "16l", 0.1552, 0.6552, 0.1423]], "relaxed_in": "r²SCAN", "starting_structure": "a calculated one from the Alexandria database"}, "ground_state": {"method": "r²SCAN", "program": "our DFT code", "energy_above_hull_meV_per_atom": 101, "magnetic_order": "ferromagnetic", "kind_of_order_is_decided_in_this_method": false}, "notes_on_the_results": {"notes": ["The remaining notes are on the crystal's structure and ground state.", "The magnetic order is undecided, since the lowest states are too close to rank with confidence. DFT often gives a metal weak moments that the real one lacks, so this one's may not be real."]}, "run_times": {"this_property": ["Our DFT code, r²SCAN single point with Bader charges (12 atoms, 7×7×7 k-mesh, spin-polarised): 53 s on 16 vCPUs (Intel Xeon)."]}}